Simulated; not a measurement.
{"formula": "Fe3B4", "space_group": "Immm", "property": "surface energy and work function", "of": {"face": "(0 1 1)", "terminations": ["Fe, with B at 0.42 Å beneath it as cut", "B, with Fe at 0.48 Å beneath it as cut"]}, "method": {"name": "r²SCAN on a slab", "program": "dft", "known_error": "In our r²SCAN tests on four faces of Fe and Ni, work functions were 0.25 to 1.0 eV too low, and Fe's mean surface energy matched measurement; other magnets' are untested."}, "notes": ["The slab was started in the crystal's magnetic order, and no other was tried at the face.", "The surface stress is rough: in our test on one face of a metal, it went from 0.8 to 1.9 N/m with the mesh and the thickness.", "The moments are sizes, for each element's outermost atoms, however deep those lie. Each is within a sphere whose radius is about 0.4 of its atom's shortest bond, so a change in that bond at the face changes the value by that alone.", "The cut breaks 52.9 Fe–B (2.12 to 2.36 Å), 21.2 Fe–Fe (2.66 to 2.76 Å) and 10.6 B–B (1.78 Å) bonds per nm², for the two new faces together.", "The slab's two sides differ, so its energy and stress are their means, and any pair of numbers is in the order of the terminations.", "The slab is bare and stoichiometric. A learned potential (PET-OMat) chose its cut and starting positions, from which r²SCAN relaxed it, with its middle held. A reconstruction may have been missed, and no other thickness was tried.", "The remaining notes are on the crystal's structure and ground state.", "r²SCAN puts the magnetic metals Cr, Fe and Co too low in energy beside many of their compounds, so one that has been made can seem unstable, most of all where that element is among its competing phases.", "r²SCAN can give a metal moments that are too large, or that the real one lacks, and can choose the wrong order."], "structure": {"cell": {"a": 2.909, "b": 2.94, "c": 12.666}, "sites": [["Fe", "2a", 0, 0, 0], ["Fe", "4j", 0.5, 0, 0.316], ["B", "4i", 0, 0, 0.4323], ["B", "4j", 0.5, 0, 0.147]], "relaxed_in": "r²SCAN", "starting_structure": "a calculated one from the Alexandria database", "slab": {"atoms": 56, "thickness_A": 11.5, "surface_cell": {"a": 2.91, "b": 13.0, "gamma": 90.0}}}, "values": {"mean_surface_energy_J_per_m2": 2.82, "work_function_eV": [4.56, 5.21], "mean_tensile_surface_stress_averaged_over_directions_N_per_m": 2.4, "outer_atoms_move_out_from_slab_middle_A": [{"Fe": -0.25}, {"B": -0.21}], "moment_within_spheres_of_topmost_atoms_μB": [{"Fe": 2.24}, {"Fe": 1.5}], "their_moment_within_spheres_in_the_crystal_μB": [{"Fe": 1.82}, {"Fe": 1.54}]}, "ground_state": {"method": "r²SCAN", "program": "dft", "energy_above_hull_meV_per_atom": 72, "magnetic_order": "antiferromagnetic"}, "notes_on_the_results": {"notes": ["Another cut of this face gives 2.84 J/m²."]}, "run_times": {"this_property": ["The learned potential PET-OMat, first guess at the structure, which DFT may not use (14 atoms): 10 s on 4 vCPUs (Intel Xeon).", "The learned potential PET-OMat, screening and relaxations of candidate slabs, 4 runs: from 22 s (at most 96 atoms, 1 face) to 3.2 min (at most 96 atoms, 12 faces) on 16 vCPUs, summing to 6.2 min.", "r²SCAN relaxation in a fixed cell, 4 runs (spin-polarised, cell with vacuum): from 19 s (14 atoms, 169 k-points, 4 steps) to 3.2 min (84 atoms, 27 k-points, 6 steps) on 16 vCPUs (AMD EPYC), summing to 7.9 min.", "r²SCAN single point, 7 runs (spin-polarised): from 20 s (14 atoms, 2,166 k-points) to 4.8 min (84 atoms, 70 k-points, cell with vacuum) on 16 vCPUs, summing to 12 min.", "Together these used 7.1 vCPU-hours.", "These runs were for 4 cuts of its faces together."]}}